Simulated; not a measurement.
{"material": "amorphous SiO₂/largely crystalline HfO₂ with an oxide layer of 75% Ta and 25% P", "family": "dipole layers between amorphous silica and largely crystalline hafnia", "design": {"dopant": "Ta", "codopant": "P", "share": 25}, "added_cations_1e14_per_cm2": {"P": 1.81, "Ta": 5.44}, "method": "Learned potentials made this structure. NEP89 quenched the two films, and PET-MAD relaxed them, and then, with every mass set to 25 u, melted the middle of the stack at 5000 K, held it at 3200 K for 4.5 ps, cooled it to 1400 K in 9 ps and then to 100 K, and relaxed it. r²SCAN at 500 eV (PAW, Γ point, dipole correction) then relaxed it for up to 12 steps, towards 0.12 eV/Å. Atoms tagged 0 stayed where the potentials put them, and those tagged 2 moved as one body. The undoped stacks' and crystalline oxides' values were calculated beforehand in the DFT code, with the same PAW files. A threshold shift is the vacuum step of a blank, which is the same stack with a layer of HfO₂, less this stack's. In trials with P alone, no chain of bonds joined the silica to the hafnia in 3 of 16 cells. The shift of such a cell is that of two separate faces with the oxide between them, and not of a bonded gate stack.", "check_against_measurements": "This method missed its check: for six elements, differences between mean shifts were 0.32 V off, where 0.25 was allowed and predicting no change gives 0.44. That supports a large change's direction, and not its size. The other quantities are unchecked.", "limits": "There is no silicon channel, gate metal or fixed charge, and the layer was put at the interface by hand. The potentials have no explicit long-range electrostatics. PET-MAD's energies favour large dipoles more than r²SCAN's do, so it probably exaggerates differences between layers. The slab's free faces can set its gap. The melt's height is fixed by an assumed volume for each oxide, which the added thickness mostly repeats.", "note": "This is one small glass. Its step scatters from glass to glass by 0.6 to 1.2 V, depending on the layer, so only the mean of many is a prediction. A state's shares are as the DFT code divides it among the atoms, and another division would give other shares.", "zero_of_the_shifts": "The blank only adds HfO₂ to HfO₂, which should shift nothing, yet its vacuum step lies 0.26 ± 0.05 V from that of the stack with no layer, for an unknown cause. So the zero of these shifts is unsure by about that much, and those from the blank were mostly more negative than the measured ones. This layer's mean shift is negative from the blank and positive from the stack with no layer, so the calculation doesn't show which way it moves a threshold.", "threshold_shift_of_all_cells_V": {"mean": -0.209, "standard_error": 0.077, "cells": 125, "mean_from_the_stack_with_no_layer": 0.042}, "r2SCAN": {"vacuum_step_hafnia_less_silica_eV": -1.53, "slab_gap_eV": 3.674, "highest_filled_state_shares": {"O": 0.95, "Si": 0.0, "Hf": 0.05, "Ta": 0.0, "P": 0.0}, "lowest_empty_state_shares": {"O": 0.37, "Si": 0.0, "Hf": 0.53, "Ta": 0.1, "P": 0.0}, "threshold_shift_V": 0.24, "largest_force_left_eV_per_angstrom": 0.086, "dopants": {"P": {"effective_coordination_number": 3.92, "oxygen_bond_angstrom": 1.536, "share_of_its_oxygens_on_Si": 0.0, "share_of_its_oxygens_on_Hf": 0.43}, "Ta": {"effective_coordination_number": 4.79, "oxygen_bond_angstrom": 1.921, "share_of_its_oxygens_on_Si": 0.11, "share_of_its_oxygens_on_Hf": 0.63}}, "Si_O_Si_bridges": 46, "oxygens_on_one_Si": 4, "O_O_bonds": 0}, "structure_from_the_learned_potentials": {"cell_angstrom": [10.5, 10.5, 30.0], "elements": "O Si O Si O O O Si Si Si Si O O O O O O O Si O O O O O O O O Si Si O O O Si Si Si Si O O O O O Si O Si Si O O Si O O O Si Si Si O O Si O O O O O O O O O O Si Si O O Si O O O Hf Hf O O O O Hf Hf O O Hf O O O Hf Hf O Hf O O O O O O Hf Hf Hf O Hf Hf O O O O O O O O O Hf Hf Hf O O O O Hf Hf O O O Hf O O Hf O Hf Hf O Hf O O O O Hf O O O O Ta O O O O Ta O O Ta O P O O Ta O O O O O Ta Ta P O O O O O O", "tags": "0001110010001000011100110010001011000011000011100001111111001111101111101221112211222212211111211122221112111111111222212222221111212121221222221111111111111111111111111111", "positions_angstrom": [[5.39, 8.342, 5.836], [2.246, 3.444, 5.92], [2.34, 6.485, 7.904], [2.194, 8.89, 11.608], [9.072, 5.222, 10.623], [6.341, 8.991, 12.833], [1.194, 2.421, 5.202], [0.856, 8.887, 6.418], [8.007, 4.209, 9.972], [4.861, 2.137, 6.534], [2.404, 6.354, 6.275], [0.125, 1.775, 7.528], [9.772, 9.029, 10.402], [1.341, 10.381, 5.981], [5.27, 7.155, 8.152], [6.27, 3.005, 6.546], [5.158, 4.375, 8.395], [3.061, 3.745, 9.886], [1.106, 1.351, 11.181], [5.264, 6.675, 12.787], [3.773, 2.955, 5.628], [7.704, 4.504, 8.43], [8.653, 7.539, 12.478], [3.378, 4.695, 12.306], [3.962, 6.274, 5.906], [1.108, 8.76, 8.016], [2.332, 8.085, 10.201], [6.443, 4.4, 7.399], [5.823, 9.786, 6.45], [7.312, 9.922, 5.861], [7.834, 0.155, 10.434], [1.628, 7.661, 5.68], [6.185, 3.134, 11.758], [8.448, 1.502, 11.085], [0.986, 2.712, 8.508], [5.941, 8.342, 9.007], [6.418, 5.698, 6.407], [5.719, 9.681, 8.078], [1.85, 10.461, 11.507], [0.852, 8.301, 12.417], [4.353, 1.982, 8.086], [0.433, 1.247, 6.024], [5.031, 0.62, 5.976], [8.786, 10.09, 6.414], [9.786, 8.648, 12.001], [5.305, 8.294, 10.495], [3.599, 8.688, 12.388], [1.553, 7.498, 8.918], [9.752, 8.802, 6.151], [9.444, 0.815, 5.562], [1.853, 4.984, 5.585], [2.361, 3.965, 11.344], [0.067, 5.227, 10.077], [5.133, 8.143, 12.112], [9.034, 9.79, 12.966], [1.814, 2.577, 11.978], [7.84, 8.698, 13.383], [5.176, 2.533, 10.596], [0.121, 3.906, 9.155], [8.699, 10.322, 8.029], [7.557, 8.266, 9.208], [6.759, 4.424, 10.96], [3.712, 3.944, 15.028], [0.268, 6.64, 9.358], [1.419, 1.638, 9.627], [2.088, 3.343, 7.519], [1.166, 5.046, 11.226], [8.512, 9.557, 9.46], [4.448, 3.153, 9.247], [8.447, 2.652, 9.951], [7.347, 2.047, 12.159], [5.295, 6.881, 6.55], [0.813, 7.826, 20.99], [7.771, 0.566, 24.794], [7.443, 9.316, 22.98], [4.591, 5.67, 20.751], [8.638, 9.896, 16.452], [8.218, 8.933, 20.288], [10.212, 0.571, 24.743], [4.914, 9.322, 22.784], [0.166, 6.967, 15.45], [2.012, 4.039, 19.272], [1.081, 4.066, 23.269], [2.52, 4.065, 24.795], [4.962, 7.571, 24.742], [8.917, 5.816, 24.369], [5.251, 8.829, 16.137], [7.771, 4.066, 24.798], [2.194, 2.316, 22.981], [10.289, 2.274, 20.714], [6.467, 7.271, 16.322], [2.614, 0.394, 17.35], [7.473, 0.356, 19.48], [6.102, 0.445, 21.212], [2.521, 0.565, 24.795], [7.685, 8.556, 17.547], [7.86, 8.432, 14.99], [0.859, 0.576, 21.222], [7.443, 2.317, 22.982], [3.666, 5.815, 24.37], [3.666, 9.314, 24.369], [6.331, 4.068, 23.27], [10.185, 7.542, 18.211], [7.008, 7.682, 19.306], [10.129, 9.542, 20.641], [2.193, 9.316, 22.981], [5.638, 7.476, 20.936], [5.817, 9.579, 19.098], [2.845, 6.012, 19.904], [1.042, 3.866, 21.051], [0.921, 2.215, 18.887], [6.104, 4.252, 21.007], [3.72, 3.776, 20.446], [3.017, 6.472, 14.359], [4.944, 2.205, 20.717], [1.08, 0.566, 23.27], [8.917, 2.317, 24.371], [10.212, 4.071, 24.739], [10.166, 2.323, 22.785], [5.608, 6.912, 18.082], [7.772, 7.566, 24.794], [1.081, 7.566, 23.267], [8.916, 9.316, 24.37], [2.521, 7.565, 24.793], [10.165, 9.325, 22.783], [10.165, 5.825, 22.784], [4.536, 9.543, 20.624], [8.19, 6.092, 16.743], [9.302, 0.09, 18.452], [1.558, 7.442, 19.174], [2.193, 5.815, 22.98], [3.708, 9.189, 17.234], [6.331, 7.566, 23.269], [3.678, 0.786, 20.317], [6.33, 0.566, 23.268], [6.188, 4.229, 17.912], [7.444, 5.815, 22.983], [10.212, 7.571, 24.74], [3.366, 8.592, 19.25], [3.666, 2.315, 24.371], [4.916, 2.322, 22.786], [4.961, 4.07, 24.742], [4.962, 0.568, 24.741], [4.915, 5.825, 22.785], [7.473, 4.065, 19.477], [10.015, 1.334, 11.52], [6.528, 2.205, 19.471], [5.497, 5.58, 15.552], [10.114, 4.22, 16.188], [0.788, 0.456, 17.769], [0.129, 9.811, 16.352], [2.475, 7.488, 17.086], [4.468, 5.148, 13.739], [5.58, 2.201, 15.965], [9.311, 3.066, 16.722], [7.932, 2.945, 15.906], [8.727, 3.53, 20.702], [1.977, 7.639, 15.264], [2.737, 9.27, 15.263], [5.629, 3.712, 13.15], [1.018, 9.572, 19.044], [8.855, 0.812, 20.849], [0.878, 5.407, 18.32], [4.838, 3.965, 16.594], [9.992, 6.143, 17.003], [6.998, 1.646, 16.012], [7.26, 0.902, 17.336], [10.015, 1.737, 16.534], [7.819, 5.889, 19.596], [7.51, 0.639, 15.015], [3.429, 3.847, 17.752], [8.879, 3.35, 18.16]]}, "structure_after_r2SCAN": {"cell_angstrom": [10.5, 10.5, 30.0], "elements": "O Si O Si O O O Si Si Si Si O O O O O O O Si O O O O O O O O Si Si O O O Si Si Si Si O O O O O Si O Si Si O O Si O O O Si Si Si O O Si O O O O O O O O O O Si Si O O Si O O O Hf Hf O O O O Hf Hf O O Hf O O O Hf Hf O Hf O O O O O O Hf Hf Hf O Hf Hf O O O O O O O O O Hf Hf Hf O O O O Hf Hf O O O Hf O O Hf O Hf Hf O Hf O O O O Hf O O O O Ta O O O O Ta O O Ta O P O O Ta O O O O O Ta Ta P O O O O O O", "tags": "0001110010001000011100110010001011000011000011100001111111001111101111101221112211222212211111211122221112111111111222212222221111212121221222221111111111111111111111111111", "positions_angstrom": [[5.39, 8.342, 5.836], [2.246, 3.444, 5.92], [2.34, 6.485, 7.904], [2.198, 8.909, 11.606], [9.058, 5.235, 10.614], [6.368, 9.062, 12.709], [1.194, 2.421, 5.202], [0.856, 8.887, 6.418], [7.991, 4.221, 9.976], [4.861, 2.137, 6.534], [2.404, 6.354, 6.275], [0.125, 1.775, 7.528], [9.808, 9.058, 10.379], [1.341, 10.381, 5.981], [5.27, 7.155, 8.152], [6.27, 3.005, 6.546], [5.158, 4.375, 8.395], [3.02, 3.72, 9.818], [1.109, 1.381, 11.202], [5.282, 6.761, 12.889], [3.773, 2.955, 5.628], [7.704, 4.504, 8.43], [8.651, 7.55, 12.375], [3.456, 4.808, 12.083], [3.962, 6.274, 5.906], [1.108, 8.76, 8.016], [2.323, 8.098, 10.203], [6.443, 4.4, 7.399], [5.823, 9.786, 6.45], [7.312, 9.922, 5.861], [7.867, 0.176, 10.449], [1.628, 7.661, 5.68], [6.159, 3.152, 11.762], [8.452, 1.534, 11.104], [0.986, 2.712, 8.508], [5.941, 8.342, 9.007], [6.418, 5.698, 6.407], [5.719, 9.681, 8.078], [1.816, 10.47, 11.525], [0.862, 8.29, 12.422], [4.353, 1.982, 8.086], [0.433, 1.247, 6.024], [5.031, 0.62, 5.976], [8.786, 10.09, 6.414], [9.809, 8.653, 11.968], [5.281, 8.25, 10.479], [3.612, 8.737, 12.363], [1.553, 7.498, 8.918], [9.752, 8.802, 6.151], [9.444, 0.815, 5.562], [1.853, 4.984, 5.585], [2.37, 3.982, 11.288], [0.054, 5.224, 10.076], [5.133, 8.18, 12.1], [9.066, 9.779, 12.958], [1.876, 2.595, 11.971], [7.836, 8.7, 13.282], [5.153, 2.555, 10.595], [0.121, 3.906, 9.155], [8.699, 10.322, 8.029], [7.556, 8.288, 9.232], [6.747, 4.436, 10.965], [3.485, 3.902, 14.802], [0.272, 6.641, 9.369], [1.39, 1.636, 9.637], [2.088, 3.343, 7.519], [1.135, 5.021, 11.237], [8.523, 9.575, 9.464], [4.438, 3.155, 9.235], [8.441, 2.668, 9.96], [7.332, 2.072, 12.161], [5.295, 6.881, 6.55], [0.39, 7.659, 20.829], [7.35, 0.404, 24.627], [7.022, 9.154, 22.814], [4.256, 5.512, 20.586], [8.451, 9.841, 16.376], [7.761, 8.797, 20.095], [9.791, 0.409, 24.576], [4.494, 9.161, 22.617], [-0.054, 6.844, 15.299], [1.657, 3.899, 19.118], [0.66, 3.904, 23.102], [2.1, 3.903, 24.629], [4.541, 7.409, 24.576], [8.496, 5.655, 24.202], [5.073, 8.786, 15.799], [7.35, 3.904, 24.631], [1.773, 2.154, 22.814], [9.891, 2.134, 20.534], [6.26, 7.256, 16.019], [2.448, 0.085, 17.376], [7.088, 0.203, 19.307], [5.714, 0.265, 21.028], [2.1, 0.404, 24.628], [7.359, 8.495, 17.384], [7.788, 8.36, 14.869], [0.417, 0.422, 21.05], [7.022, 2.156, 22.815], [3.245, 5.654, 24.203], [3.246, 9.153, 24.202], [5.91, 3.906, 23.104], [9.86, 7.43, 18.037], [6.568, 7.579, 19.067], [9.712, 9.384, 20.448], [1.772, 9.154, 22.814], [5.232, 7.348, 20.74], [5.318, 9.502, 18.843], [2.483, 5.836, 19.81], [0.67, 3.694, 20.882], [0.622, 2.058, 18.735], [5.709, 4.04, 20.915], [3.382, 3.611, 20.197], [2.871, 6.445, 14.219], [4.543, 2.032, 20.57], [0.659, 0.405, 23.103], [8.496, 2.155, 24.204], [9.791, 3.91, 24.573], [9.745, 2.162, 22.618], [5.126, 7.073, 17.73], [7.351, 7.404, 24.628], [0.66, 7.405, 23.1], [8.496, 9.154, 24.203], [2.1, 7.403, 24.626], [9.744, 9.164, 22.617], [9.744, 5.663, 22.617], [4.12, 9.39, 20.493], [7.895, 6.017, 16.628], [9.014, -0.096, 18.369], [1.219, 7.285, 19.043], [1.772, 5.653, 22.814], [3.679, 8.888, 17.176], [5.91, 7.405, 23.102], [3.243, 0.625, 20.284], [5.909, 0.404, 23.102], [5.763, 4.116, 17.825], [7.023, 5.654, 22.816], [9.791, 7.41, 24.573], [3.006, 8.364, 19.201], [3.245, 2.154, 24.204], [4.495, 2.16, 22.62], [4.54, 3.909, 24.575], [4.541, 0.406, 24.574], [4.494, 5.663, 22.619], [7.077, 3.888, 19.362], [10.02, 1.399, 11.561], [6.155, 2.066, 19.338], [5.278, 5.472, 15.492], [9.805, 4.056, 16.111], [0.637, 0.277, 17.686], [-0.059, 9.686, 16.253], [2.254, 7.323, 16.946], [4.372, 5.173, 13.662], [5.275, 2.072, 15.836], [8.987, 2.907, 16.626], [7.617, 2.83, 15.789], [8.361, 3.452, 20.589], [1.764, 7.575, 15.127], [2.566, 9.168, 15.192], [5.584, 3.733, 13.144], [0.705, 9.4, 18.954], [8.428, 0.694, 20.676], [0.547, 5.298, 18.183], [4.492, 3.833, 16.438], [9.714, 6.033, 16.819], [6.694, 1.522, 15.879], [6.972, 0.809, 17.216], [9.654, 1.553, 16.449], [7.19, 5.753, 19.476], [7.23, 0.517, 14.898], [3.028, 3.7, 17.521], [8.522, 3.197, 18.063]]}, "run_times": ["melt and quench of 2 cells with the learned potential PET-MAD, 64 runs (172 atoms): 3,131 to 8,071 s each on 4 vCPUs (AMD EPYC).", "r²SCAN relaxation, 128 runs (172 atoms): 114 to 1,486 s each on 16 vCPUs (AMD EPYC, Intel Xeon).", "HSE06 single point, 4 runs (172 atoms): 612 to 1,026 s each on 16 vCPUs (AMD EPYC, Intel Xeon)."]}